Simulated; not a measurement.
{"material": "Rh(111) on Sc₂Si₂O₇(111) (thortveitite structure)", "family": "metal films on oxides and halides", "design": {"metal": "Rh(111)", "substrate": "Sc2Si2O7(111)"}, "interface": "Rh(111) on Sc₂Si₂O₇(111) (thortveitite structure)", "metal_structure": "fcc", "model": "A clean film on a clean face, at 0 K. It is strained to a common cell with at least six of its atoms to a layer, and never to a smaller one or a multiple of that, even where the two lattices match, so it usually meets the face at many different sites. The work of adhesion is the work to part them, or twice the metal's surface energy if that is less. The contact angle follows from it by the Young–Dupré equation.", "method": "r²SCAN+rVV10 with PAW at 450 eV, in the DFT code. The learned potential PET-MAD searched for the face's reconstruction and the film's placing, and DFT relaxed the lowest that it found, with the ceramic's lower half held and the film's outer layers rigid. There is no dipole correction. Each material's crystal and surface energy, and an insulator's band edges, were calculated once beforehand, and aren't among this design's timed runs.", "check_against_measurements": {"summary": "The work of adhesion was compared with published wetting, mostly read at second hand (Harding 1970, Ogino 1973, Li 1992, Gladkikh 2015, and others). Nearly all is of liquid drops, whose works were divided by 0.78, the median ratio of the liquids' measured tensions to the calculated surface energies. On 46 pairs, changes were 0.73 J/m² off, against 0.84 for predicting none, but changes of substrate alone were no better than predicting none, and Fe, Co and Ni on silica came out about 1 J/m² too low. So the least change is supported only for a change of metal. A single contact angle, fitted to all pairs, does better, at 0.60. Pairs that reacted in the laboratory were left out, though some are allowed here, such as Ti on MgO. The angle was not scored, and the height and the barrier are unchecked. Three pairs that were found later, on Y₂O₃ and BaTiO₃, were missed by 0.4 to 0.6 J/m², and leave those figures nearly as they are. Only 16 of the listed crystals were compared, so the rest are unchecked, as are films of Sb, Bi and compounds.", "properties": {"work of adhesion": {"bar": "missed, with an error in a change of 0.73 J/m² where at most 0.45 was allowed, and 73% of signs right where 80% were needed", "least_change_taken_as_resolved": "0.8 J/m²"}}, "failed": {"a work of adhesion's change between two substrates": "an error in a change of 0.68 J/m², against a bar of 0.45 and 0.60 for predicting no change"}}, "work_of_adhesion_J_per_m2": 0.99, "work_to_part_J_per_m2": 0.99, "work_to_part_before_sides_relax_J_per_m2": 1.46, "work_to_part_by_PET_MAD_J_per_m2": 0.61, "given_back_as_sides_relax_J_per_m2": {"film": 0.06, "ceramic": 0.41}, "contact_angle_degrees": 129, "metal_surface_energy_J_per_m2": 2.67, "ceramic_surface_energy_mean_of_both_faces_J_per_m2": 1.45, "first_layer_above_highest_ceramic_atom_angstrom": 2.03, "first_layer_to_nearest_ceramic_atom": {"Rh–O": {"least_angstrom": 2.07, "mean_angstrom": 2.78, "film_atoms": 19, "film_atoms_near_the_least": 6, "near_means_within_angstrom": 0.35}, "Rh–Sc": {"least_angstrom": 2.65, "mean_angstrom": 3.52, "film_atoms": 19, "film_atoms_near_the_least": 4, "near_means_within_angstrom": 0.35}, "Rh–Si": {"least_angstrom": 2.43, "mean_angstrom": 3.55, "film_atoms": 19, "film_atoms_near_the_least": 1, "near_means_within_angstrom": 0.35}}, "in_the_top_angstrom_of_a_cell_of_the_bare_face": "4 O, 1 Sc and 1 Si", "area_angstrom2": 120.5, "film_principal_strains": [0.0407, -0.0192], "angle_as_laid_between_film_shortest_in_plane_bond_and_face_shortest_repeat_degrees": 26.2, "k_mesh": [3, 2, 1], "electron_barrier_with_HSE06_edges_eV": 2.79, "ceramic_HSE06_gap_on_its_mesh_eV": 6.42, "barrier_range_over_the_middle_atoms_eV": 0.49, "barrier_definition": "The bulk's HSE06 conduction edge, lined up on the electrostatic potential at the slab's middle atoms, less the slab's r²SCAN+rVV10 Fermi level. The range is the span of those atoms' line-ups. That span is between single sites of a thin, relaxed slab, and isn't the mean's error. In 173 test designs the innermost atoms alone moved the mean by at most about 0.25 eV.", "bulk_HSE06_and_r2SCAN_edges_seconds_on_16_CPUs": 15, "crystals": ["Sc₂Si₂O₇ is indexed in C2/m, with a = 6.503 Å, b = 8.477 Å, c = 4.677 Å, β = 102.8°, as DFT relaxed it. It started from the Crystallography Open Database's entry 1528085, which PET-MAD relaxed first."], "structure_relaxed_by_PET_MAD": {"cell_angstrom": [[-6.097, 7.52, 0.0], [-9.928, -7.52, 0.0], [0.0, 0.0, 27.853]], "elements": ["O", "O", "O", "O", "O", "O", "Sc", "Sc", "Sc", "Si", "Si", "Si", "O", "O", "O", "O", "O", "O", "O", "O", "O", "Si", "Si", "Si", "Sc", "Sc", "Sc", "O", "O", "O", "O", "O", "O", "O", "O", "O", "O", "O", "O", "Sc", "Sc", "Sc", "Si", "Si", "Si", "O", "O", "O", "O", "O", "O", "O", "O", "O", "Si", "Si", "Si", "Sc", "Sc", "Sc", "O", "O", "O", "O", "O", "O", "O", "O", "O", "O", "O", "O", "Sc", "Sc", "Sc", "Si", "Si", "Si", "O", "O", "O", "O", "O", "O", "O", "O", "O", "Si", "Si", "Si", "Sc", "Sc", "Sc", "O", "O", "O", "O", "O", "O", "Rh", "Rh", "Rh", "Rh", "Rh", "Rh", "Rh", "Rh", "Rh", "Rh", "Rh", "Rh", "Rh", "Rh", "Rh", "Rh", "Rh", "Rh", "Rh", "Rh", "Rh", "Rh", "Rh", "Rh", "Rh", "Rh", "Rh", "Rh", "Rh", "Rh", "Rh", "Rh", "Rh", "Rh", "Rh", "Rh", "Rh", "Rh", "Rh", "Rh", "Rh", "Rh", "Rh", "Rh", "Rh", "Rh", "Rh", "Rh", "Rh", "Rh", "Rh", "Rh", "Rh", "Rh", "Rh", "Rh", "Rh", "Rh", "Rh", "Rh", "Rh", "Rh", "Rh", "Rh", "Rh", "Rh", "Rh", "Rh", "Rh", "Rh", "Rh", "Rh", "Rh", "Rh", "Rh", "Rh"], "positions_angstrom": [[-3.513, -0.496, 5.5], [-14.197, -0.496, 5.5], [-8.855, -0.496, 5.5], [-10.452, 3.63, 5.749], [-5.11, 3.63, 5.749], [-9.697, -3.891, 5.749], [-9.013, 4.913, 6.073], [-13.599, -2.607, 6.073], [-8.257, -2.607, 6.073], [-7.715, 0.264, 6.412], [-2.373, 0.264, 6.412], [-13.056, 0.264, 6.412], [-1.47, -1.066, 6.745], [-12.153, -1.066, 6.745], [-6.812, -1.066, 6.745], [-6.438, 1.321, 6.229], [-1.096, 1.321, 6.229], [-11.78, 1.321, 6.229], [-7.658, 3.629, 6.473], [-12.245, -3.892, 6.473], [-6.903, -3.892, 6.473], [-6.226, 2.968, 6.692], [-10.813, -4.553, 6.692], [-11.568, 2.968, 6.692], [-4.993, -0.371, 7.118], [-15.677, -0.371, 7.118], [-10.335, -0.371, 7.118], [-8.723, 0.955, 7.489], [-3.381, 0.955, 7.489], [-14.065, 0.955, 7.489], [-3.895, -1.973, 7.778], [-4.65, 5.547, 7.778], [-9.237, -1.973, 7.778], [-11.082, 2.961, 8.274], [-5.74, 2.961, 8.274], [-10.326, -4.559, 8.274], [-5.489, 0.275, 9.023], [-10.076, -7.245, 9.023], [-10.831, 0.275, 9.023], [-9.435, 1.953, 9.075], [-4.093, 1.953, 9.075], [-8.679, -5.568, 9.075], [-3.273, -2.258, 9.255], [-13.957, -2.258, 9.255], [-8.615, -2.258, 9.255], [-8.478, 3.898, 9.331], [-13.065, -3.622, 9.331], [-7.723, -3.622, 9.331], [-2.327, -1.025, 9.672], [-13.011, -1.025, 9.672], [-7.669, -1.025, 9.672], [-7.594, 1.549, 10.026], [-2.257, 1.538, 10.064], [-12.922, 1.529, 10.114], [-6.712, 0.194, 10.075], [-1.361, 0.186, 10.088], [-12.023, 0.167, 10.12], [-6.684, 3.422, 10.113], [-11.264, -4.096, 10.127], [-5.958, -4.085, 10.238], [-4.565, -2.426, 10.265], [-5.3, 5.111, 10.268], [-9.878, -2.407, 10.281], [-10.375, 2.427, 11.038], [-5.029, 2.421, 11.027], [-9.623, -5.163, 11.009], [-0.76, -0.155, 11.569], [-11.392, -0.178, 11.598], [-6.112, -0.108, 11.552], [-7.351, 4.431, 11.77], [-11.941, -3.085, 11.779], [-6.571, -3.14, 12.107], [-5.026, -1.716, 12.143], [-5.741, 5.778, 12.13], [-10.23, -1.822, 12.199], [-9.816, 2.42, 12.58], [-4.508, 2.44, 12.578], [-9.146, -5.131, 12.59], [-8.37, 1.789, 12.704], [-3.064, 1.828, 12.792], [-7.704, -5.759, 12.869], [-9.642, 4.044, 13.067], [-4.355, 4.08, 13.008], [-9.027, -3.506, 12.953], [-3.14, -1.104, 12.552], [-13.824, -1.068, 12.57], [-8.436, -1.166, 12.866], [-8.369, 5.065, 12.851], [-12.964, -2.436, 12.844], [-7.57, -2.536, 13.337], [-7.122, 0.47, 13.325], [-1.858, 0.44, 13.31], [-12.452, 0.487, 13.328], [-5.554, 1.777, 13.628], [-10.228, -5.841, 13.59], [-10.839, 1.758, 13.653], [-7.174, 5.764, 13.773], [-11.811, -1.789, 13.835], [-6.142, -1.444, 13.834], [-5.231, 1.478, 15.746], [-3.124, -0.124, 15.888], [-7.072, 5.802, 15.846], [-4.932, 4.211, 15.865], [-7.677, 0.25, 15.971], [-5.542, -1.331, 15.811], [-3.408, -2.925, 15.876], [-7.386, 3.025, 15.887], [-9.996, -0.95, 15.913], [-7.919, -2.6, 15.726], [-5.8, -4.122, 15.895], [-9.798, 1.778, 15.783], [-12.419, -2.098, 15.852], [-10.308, -3.701, 15.904], [-8.159, -5.292, 15.878], [-12.19, 0.611, 16.006], [-2.814, 2.615, 15.857], [-10.567, -6.415, 15.789], [-14.572, -0.546, 15.891], [-5.816, 2.89, 18.011], [-3.706, 1.319, 17.991], [-1.538, -0.234, 17.961], [-5.551, 5.648, 18.005], [-8.259, 1.725, 17.991], [-6.08, 0.137, 18.004], [-3.998, -1.474, 17.992], [-7.945, 4.499, 18.009], [-10.609, 0.508, 18.058], [-8.504, -1.108, 18.047], [-6.379, -2.659, 18.006], [-10.351, 3.286, 18.027], [-13.054, -0.706, 18.042], [-10.898, -2.274, 18.037], [-8.782, -3.852, 18.029], [-6.665, -5.411, 18.053], [-13.312, -3.415, 17.98], [-11.209, -5.036, 18.017], [-9.058, -6.609, 18.026], [-6.386, 4.344, 20.166], [-4.259, 2.761, 20.166], [-2.132, 1.177, 20.166], [-0.005, -0.406, 20.166], [-8.797, 3.156, 20.166], [-6.67, 1.573, 20.166], [-4.543, -0.01, 20.166], [-2.416, -1.593, 20.166], [-11.208, 1.969, 20.166], [-9.081, 0.386, 20.166], [-6.954, -1.197, 20.166], [-4.827, -2.781, 20.166], [-13.619, 0.782, 20.166], [-11.492, -0.802, 20.166], [-9.365, -2.385, 20.166], [-7.238, -3.968, 20.166], [-13.903, -1.989, 20.166], [-11.776, -3.572, 20.166], [-9.649, -5.155, 20.166], [-5.157, 1.441, 22.353], [-3.03, -0.142, 22.353], [-7.0, 5.795, 22.353], [-4.873, 4.212, 22.353], [-7.568, 0.254, 22.353], [-5.441, -1.329, 22.353], [-3.314, -2.912, 22.353], [-7.284, 3.024, 22.353], [-9.979, -0.934, 22.353], [-7.852, -2.517, 22.353], [-5.725, -4.1, 22.353], [-9.695, 1.837, 22.353], [-12.39, -2.121, 22.353], [-10.263, -3.704, 22.353], [-8.136, -5.287, 22.353], [-12.106, 0.65, 22.353], [-2.746, 2.629, 22.353], [-10.547, -6.475, 22.353], [-14.518, -0.538, 22.353]]}, "structure_relaxed_by_DFT": {"cell_angstrom": [[-6.097, 7.52, 0.0], [-9.928, -7.52, 0.0], [0.0, 0.0, 27.853]], "elements": ["O", "O", "O", "O", "O", "O", "Sc", "Sc", "Sc", "Si", "Si", "Si", "O", "O", "O", "O", "O", "O", "O", "O", "O", "Si", "Si", "Si", "Sc", "Sc", "Sc", "O", "O", "O", "O", "O", "O", "O", "O", "O", "O", "O", "O", "Sc", "Sc", "Sc", "Si", "Si", "Si", "O", "O", "O", "O", "O", "O", "O", "O", "O", "Si", "Si", "Si", "Sc", "Sc", "Sc", "O", "O", "O", "O", "O", "O", "O", "O", "O", "O", "O", "O", "Sc", "Sc", "Sc", "Si", "Si", "Si", "O", "O", "O", "O", "O", "O", "O", "O", "O", "Si", "Si", "Si", "Sc", "Sc", "Sc", "O", "O", "O", "O", "O", "O", "Rh", "Rh", "Rh", "Rh", "Rh", "Rh", "Rh", "Rh", "Rh", "Rh", "Rh", "Rh", "Rh", "Rh", "Rh", "Rh", "Rh", "Rh", "Rh", "Rh", "Rh", "Rh", "Rh", "Rh", "Rh", "Rh", "Rh", "Rh", "Rh", "Rh", "Rh", "Rh", "Rh", "Rh", "Rh", "Rh", "Rh", "Rh", "Rh", "Rh", "Rh", "Rh", "Rh", "Rh", "Rh", "Rh", "Rh", "Rh", "Rh", "Rh", "Rh", "Rh", "Rh", "Rh", "Rh", "Rh", "Rh", "Rh", "Rh", "Rh", "Rh", "Rh", "Rh", "Rh", "Rh", "Rh", "Rh", "Rh", "Rh", "Rh", "Rh", "Rh", "Rh", "Rh", "Rh", "Rh"], "positions_angstrom": [[-3.513, -0.496, 5.5], [-14.197, -0.496, 5.5], [-8.855, -0.496, 5.5], [-10.452, 3.63, 5.749], [-5.11, 3.63, 5.749], [-9.697, -3.891, 5.749], [-9.013, 4.913, 6.073], [-13.599, -2.607, 6.073], [-8.257, -2.607, 6.073], [-7.715, 0.264, 6.412], [-2.373, 0.264, 6.412], [-13.056, 0.264, 6.412], [-1.47, -1.066, 6.745], [-12.153, -1.066, 6.745], [-6.812, -1.066, 6.745], [-6.438, 1.321, 6.229], [-1.096, 1.321, 6.229], [-11.78, 1.321, 6.229], [-7.658, 3.629, 6.473], [-12.245, -3.892, 6.473], [-6.903, -3.892, 6.473], [-6.226, 2.968, 6.692], [-10.813, -4.553, 6.692], [-11.568, 2.968, 6.692], [-4.993, -0.371, 7.118], [-15.677, -0.371, 7.118], [-10.335, -0.371, 7.118], [-8.723, 0.955, 7.489], [-3.381, 0.955, 7.489], [-14.065, 0.955, 7.489], [-3.895, -1.973, 7.778], [-4.65, 5.547, 7.778], [-9.237, -1.973, 7.778], [-11.082, 2.961, 8.274], [-5.74, 2.961, 8.274], [-10.326, -4.559, 8.274], [-5.489, 0.275, 9.023], [-10.076, -7.245, 9.023], [-10.831, 0.275, 9.023], [-9.435, 1.953, 9.075], [-4.093, 1.953, 9.075], [-8.679, -5.568, 9.075], [-3.273, -2.258, 9.255], [-13.957, -2.258, 9.255], [-8.615, -2.258, 9.255], [-8.478, 3.898, 9.331], [-13.065, -3.622, 9.331], [-7.723, -3.622, 9.331], [-2.327, -1.025, 9.672], [-13.011, -1.025, 9.672], [-7.669, -1.025, 9.672], [-7.591, 1.552, 10.001], [-2.257, 1.541, 10.044], [-12.924, 1.532, 10.107], [-6.713, 0.196, 10.074], [-1.363, 0.188, 10.09], [-12.026, 0.17, 10.119], [-6.682, 3.427, 10.128], [-11.262, -4.096, 10.144], [-5.963, -4.074, 10.266], [-4.575, -2.426, 10.246], [-5.309, 5.116, 10.254], [-9.889, -2.409, 10.262], [-10.374, 2.428, 11.021], [-5.026, 2.43, 11.01], [-9.62, -5.168, 11.002], [-0.753, -0.139, 11.562], [-11.378, -0.166, 11.583], [-6.097, -0.097, 11.54], [-7.335, 4.445, 11.759], [-11.931, -3.083, 11.772], [-6.574, -3.136, 12.086], [-5.016, -1.709, 12.139], [-5.729, 5.804, 12.126], [-10.217, -1.808, 12.186], [-9.79, 2.43, 12.551], [-4.5, 2.456, 12.56], [-9.152, -5.118, 12.585], [-8.334, 1.818, 12.647], [-3.049, 1.854, 12.757], [-7.71, -5.737, 12.892], [-9.641, 4.063, 13.027], [-4.353, 4.1, 12.993], [-9.048, -3.492, 12.934], [-3.128, -1.089, 12.486], [-13.804, -1.053, 12.516], [-8.424, -1.154, 12.808], [-8.364, 5.086, 12.822], [-12.955, -2.419, 12.824], [-7.571, -2.521, 13.329], [-7.112, 0.48, 13.305], [-1.878, 0.442, 13.309], [-12.444, 0.496, 13.316], [-5.55, 1.793, 13.602], [-10.244, -5.829, 13.578], [-10.802, 1.763, 13.629], [-7.173, 5.795, 13.742], [-11.798, -1.755, 13.803], [-6.137, -1.426, 13.797], [-5.23, 1.488, 15.726], [-3.12, -0.121, 15.855], [-7.075, 5.803, 15.815], [-4.935, 4.21, 15.84], [-7.683, 0.26, 15.923], [-5.544, -1.33, 15.777], [-3.399, -2.927, 15.841], [-7.373, 3.041, 15.855], [-10.005, -0.934, 15.877], [-7.919, -2.596, 15.734], [-5.787, -4.1, 15.858], [-9.816, 1.797, 15.735], [-12.416, -2.101, 15.814], [-10.31, -3.699, 15.863], [-8.149, -5.292, 15.835], [-12.196, 0.606, 15.952], [-2.806, 2.618, 15.838], [-10.543, -6.389, 15.731], [-14.574, -0.549, 15.865], [-5.81, 2.894, 17.982], [-3.695, 1.318, 17.971], [-1.547, -0.24, 17.936], [-5.54, 5.654, 17.976], [-8.24, 1.72, 17.976], [-6.086, 0.132, 17.967], [-3.99, -1.472, 17.963], [-7.945, 4.488, 17.981], [-10.604, 0.507, 18.018], [-8.496, -1.106, 18.009], [-6.37, -2.659, 17.984], [-10.347, 3.279, 17.984], [-13.049, -0.703, 18.015], [-10.896, -2.267, 18.005], [-8.78, -3.856, 17.995], [-6.656, -5.406, 18.024], [-13.312, -3.426, 17.961], [-11.2, -5.031, 17.984], [-9.058, -6.607, 17.99], [-6.384, 4.346, 20.118], [-4.256, 2.763, 20.118], [-2.129, 1.18, 20.118], [-0.002, -0.404, 20.118], [-8.795, 3.158, 20.118], [-6.668, 1.575, 20.118], [-4.54, -0.008, 20.118], [-2.413, -1.591, 20.118], [-11.206, 1.971, 20.118], [-9.079, 0.388, 20.118], [-6.952, -1.195, 20.118], [-4.824, -2.778, 20.118], [-13.617, 0.784, 20.118], [-11.49, -0.8, 20.118], [-9.363, -2.383, 20.118], [-7.236, -3.966, 20.118], [-13.901, -1.987, 20.118], [-11.774, -3.57, 20.118], [-9.647, -5.153, 20.118], [-5.155, 1.443, 22.305], [-3.028, -0.14, 22.305], [-6.998, 5.797, 22.305], [-4.871, 4.214, 22.305], [-7.566, 0.256, 22.305], [-5.439, -1.327, 22.305], [-3.312, -2.91, 22.305], [-7.282, 3.026, 22.305], [-9.977, -0.931, 22.305], [-7.85, -2.515, 22.305], [-5.723, -4.098, 22.305], [-9.693, 1.839, 22.305], [-12.388, -2.119, 22.305], [-10.261, -3.702, 22.305], [-8.134, -5.285, 22.305], [-12.104, 0.652, 22.305], [-2.744, 2.631, 22.305], [-10.545, -6.473, 22.305], [-14.515, -0.536, 22.305]]}, "run_times": ["search of a film's placings with PET-MAD (175 atoms): 159 s on 16 vCPUs (AMD EPYC).", "r²SCAN+rVV10 relaxation of a slab, 5 runs (76 to 175 atoms): 54 to 422 s each on 16 vCPUs (AMD EPYC, Intel Xeon).", "r²SCAN+rVV10 levels of a slab (175 atoms): 175 s on 16 vCPUs (AMD EPYC)."]}